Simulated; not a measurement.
{"formula": "Co2TaS3", "space_group": "P2_1/m", "property": "one free layer's structure and bands, and the energy to peel it off the crystal", "method": {"name": "r²SCAN+rVV10", "program": "dft", "known_error": "Layers with moments or a Hubbard U are all but untested against measurement, and in our tests of r²SCAN+rVV10 on others its exfoliation energies lay within the wide scatter of measurements for three crystals and 35% under the one measurement for a fourth, and of gapless layers only graphene has been compared, whose work function it put 0.3 eV too low."}, "notes": ["The layer's values leave out spin–orbit coupling.", "The free layer keeps the order of spins that it has within the crystal, and no other was tried.", "r²SCAN can give a metal moments that the real one lacks, so the layer's may be false, and so may the bands that it has with them.", "The shortest contact between the crystal's layers is S–S.", "The layer was relaxed with about 14 Å of vacuum between its images, keeping its symmetry, and wasn't tested for distortions or unstable vibrations. Its cell is converged to about 0.3% by its stress, with any steps made between relaxations in fixed cells.", "The space group and the ground state are the bulk crystal's, as are the sizes of the errors in the later notes, though their warnings about the method hold for the layer too.", "The remaining notes are on the crystal's structure and ground state.", "r²SCAN+rVV10 can give a metal moments that are too large, or that the real one lacks, and can choose the wrong order.", "r²SCAN puts the magnetic metals Cr, Fe and Co too low in energy beside many of their compounds, so this crystal's energy above the hull may be too high."], "caution": "The crystal's structure or ground state is in some doubt; see the notes after the results.", "structure": {"free_layer": {"layer_group_in_its_standard_setting": "p2_1/m11", "cell": {"a": 3.497, "b": 20.783, "gamma": 90.0}, "columns": ["element", "x", "y", "height_Å", "moment_within_its_sphere_μB"], "atoms": [["Co", 0.75, 0.4825, -0.747, -1.23], ["Co", 0.75, 0.9826, -0.747, 1.23], ["Co", 0.75, 0.2963, -0.221, 1.73], ["Co", 0.75, 0.7963, -0.221, -1.73], ["Co", 0.25, 0.2037, 0.221, -1.73], ["Co", 0.25, 0.7037, 0.221, 1.73], ["Co", 0.25, 0.0175, 0.747, 1.23], ["Co", 0.25, 0.5174, 0.747, -1.23], ["Ta", 0.75, 0.1024, -0.068, -0.09], ["Ta", 0.75, 0.6025, -0.068, 0.09], ["Ta", 0.25, 0.3976, 0.068, 0.09], ["Ta", 0.25, 0.8975, 0.068, -0.09], ["S", 0.75, 0.381, -1.659, 0.01], ["S", 0.75, 0.881, -1.659, -0.01], ["S", 0.25, 0.044, -1.502, 0.07], ["S", 0.25, 0.5441, -1.502, -0.07], ["S", 0.75, 0.1994, -1.319, -0.04], ["S", 0.75, 0.6994, -1.319, 0.04], ["S", 0.25, 0.3006, 1.319, 0.04], ["S", 0.25, 0.8006, 1.319, -0.04], ["S", 0.75, 0.456, 1.502, -0.07], ["S", 0.75, 0.9559, 1.502, 0.07], ["S", 0.25, 0.119, 1.659, -0.01], ["S", 0.25, 0.619, 1.659, 0.01]], "relaxed_in": "r²SCAN+rVV10"}, "bulk_crystal": {"cell": {"a": 6.594, "b": 3.498, "c": 9.228, "beta": 99.5}, "sites": [["Co", "2e", 0.0579, 0.25, 0.4258], ["Co", "2e", 0.6249, 0.25, 0.0797], ["Ta", "2e", 0.2076, 0.25, 0.7026], ["S", "2e", 0.5509, 0.25, 0.8289], ["S", "2e", 0.7327, 0.25, 0.4895], ["S", "2e", 0.9668, 0.25, 0.1727]], "relaxed_in": "r²SCAN+rVV10", "starting_structure": "a guess, made by putting other elements into a known structure and scaling its cell"}}, "values": {"exfoliation_energy_meV_per_Å2": 22.9, "exfoliation_energy_meV_per_atom": 70, "layer_band_gap_eV": 0.0, "layer_work_function_eV": 4.84, "layer_magnetic_order": "antiferromagnetic", "layer_thickness_between_outermost_nuclei_Å": 3.32, "layer_strain_when_freed_percent": {"least": -0.3, "greatest": 0.0}, "layer_spacing_in_the_crystal_Å": 5.76, "shortest_contact_between_layers_Å": 3.53}, "ground_state": {"method": "r²SCAN+rVV10", "program": "dft", "energy_above_hull_meV_per_atom": 173, "magnetic_order": "antiferromagnetic"}, "notes_on_the_results": {"notes": ["The layer's bands touch or nearly do, so in this method any gap is under 0.05 eV.", "The cell given is the layer's magnetic one, with 2 times the area of its chemical cell.", "The remaining notes are on the crystal's structure and ground state.", "The ground state's bands, in r²SCAN+rVV10, touch or overlap only slightly, and that functional can close a real gap."]}, "run_times": {"this_property": ["r²SCAN+rVV10 single point, 12 runs (24 atoms, spin-polarised): from 46 s (48 k-points, cell with vacuum) to 4.0 min (576 k-points) on 16 vCPUs (AMD EPYC), summing to 31 min.", "r²SCAN+rVV10 relaxation in a fixed cell, 4 runs (24 atoms, 48 k-points, spin-polarised, cell with vacuum): from 40 s (4 steps) to 73 s (5 steps) on 16 vCPUs (AMD EPYC), summing to 3.5 min.", "r²SCAN+rVV10 single point with band energies, 2 runs (24 atoms, 48 k-points, spin-polarised, cell with vacuum): 58 s (bands at 14 k-points) and 1.9 min (bands at 69 k-points) on 16 vCPUs (AMD EPYC).", "Together these used 10 vCPU-hours."]}}